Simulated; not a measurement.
{"formula": "CdIn2Te4", "space_group": "I-4", "property": "relaxed structure and ground state", "method": {"name": "r²SCAN0", "program": "dft", "in_general": "The crystal is relaxed with density functional theory in a plane-wave PAW code, using r²SCAN0, a hybrid of r²SCAN with a quarter of exact exchange, with spin. DFT starts from a learned potential's guess (PET-MAD or PET-OMat) where that lies near the starting structure, and from the starting structure too where the guess goes far. A few collinear magnetic orders are tried wherever a moment survives, and the relaxation keeps the starting symmetry unless such an order lowers it. All this is at 0 K, for perfectly ordered crystals, without zero-point energy, spin–orbit coupling, a Hubbard U or long-range dispersion forces. Here r²SCAN relaxes each crystal first and searches its magnetic orders. r²SCAN0 then relaxes it again on a coarser k-mesh, and its energy is corrected to the usual mesh by the change that r²SCAN shows between the two. In HSE06, where we tested it, that leaves an error of about 2 meV per atom in an insulator, and up to 20 in a metal. Where both functionals give a crystal no moments and a gap of over 0.15 eV, and r²SCAN shows that the coarser mesh displaces its structure, that is corrected in the same way.", "caveats": ["Spin–orbit coupling, which is left out, may narrow this gap. In our tests on 257 tellurides, pooled over methods from PBE and r²SCAN to hybrids and G₀W₀, it took 0.2 eV off the gap in the median, and up to 0.6."]}, "values": {"volume_Å3_per_atom": 35.92, "density_g_per_cm3": 5.63, "formation_energy_eV_per_atom": -0.61, "band_gap_eV": 2.61, "least_direct_gap_eV": 2.61, "magnetic_order": "none"}, "structure": {"cell": {"a": 6.346, "c": 12.487}, "sites": [["Cd", "2a", 0, 0, 0], ["In", "2b", 0, 0, 0.5], ["In", "2c", 0, 0.5, 0.25], ["Te", "8g", 0.229, 0.2646, 0.6356]], "relaxed_in": "r²SCAN0", "starting_structure": "a measured one from the Crystallography Open Database", "before_relaxation": {"space_group": "I-4", "cell": {"a": 6.205, "c": 12.401}, "sites": [["Cd", "2a", 0, 0, 0], ["In", "2b", 0, 0, 0.5], ["In", "2c", 0, 0.5, 0.25], ["Te", "8g", 0.24, 0.26, 0.63]]}}, "measured": ["Measured at an unlisted temperature: a = 6.205 Å and c = 12.401 Å (Hahn et al., Zeitschrift für anorganische und allgemeine Chemie 279, 241, 1955; COD 1537379). The relaxed volume is 5.3% larger. In the measured cell, the relaxed fractional coordinates put every atom within 0.11 Å of its measured place."], "notes_on_the_results": {"notes": ["Relaxed CdIn₂Te₄: space group I-4, 7 atoms in the primitive cell, 35.92 Å³ per atom, 5.63 g/cm³", "Neighbours: Cd has 4 Te at 2.84 Å [CdTe₄ tetrahedron]. In1 has 4 Te at 2.79 Å [InTe₄ tetrahedron, angles 105 to 112°]. In2 has 4 Te at 2.80 Å [InTe₄ tetrahedron, angles 105 to 119°]. Te has 2 In at 2.79 and 2.80 Å and 1 Cd at 2.84 Å.", "Formation energy: −0.610 eV per atom, from hcp Cd (space group P6_3/mmc), tetragonal In (space group I4/mmm) and trigonal Te (space group P3_121).", "Magnetism: no moments.", "r²SCAN had relaxed the crystal to 36.36 Å³ per atom.", "Band gap (r²SCAN0): 2.61 eV, direct, at Γ. Spin–orbit coupling, which is left out, may narrow this gap. In our tests on 257 tellurides, pooled over methods from PBE and r²SCAN to hybrids and G₀W₀, it took 0.2 eV off the gap in the median, and up to 0.6. On this structure r²SCAN's gap is 1.44 eV, and direct."]}, "run_times": {"this_calculation": ["r²SCAN single point, 3 runs (7 atoms): from 8 s (3×3×3 k-mesh) to 22 s (6×6×6 k-mesh) on 4 vCPUs (Intel Xeon), summing to 41 s.", "r²SCAN relaxation (7 atoms, 36 k-points, 5 steps): 10 s on 4 vCPUs (AMD EPYC 9R45).", "r²SCAN relaxation (7 atoms, 144 k-points, 5 steps): 10 s on 16 vCPUs (AMD EPYC).", "r²SCAN0 relaxation (7 atoms, 3×3×3 k-mesh, 5 steps): 40 s on 16 vCPUs (AMD EPYC).", "r²SCAN single point with band energies, 2 runs (7 atoms, 36 k-points): 12 s (bands at 13 k-points) and 22 s (bands at 49 k-points) on 4 vCPUs (Intel Xeon).", "r²SCAN0 single point with band energies (7 atoms, 75 k-points, bands at 4 k-points): 2.9 min on 16 vCPUs (Intel Xeon).", "Together these used 65 vCPU-minutes."]}}